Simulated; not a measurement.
{"formula": "Bi2Ge3O9", "space_group": "P6_3/m", "property": "relaxed structure and ground state", "method": {"name": "SCAN", "program": "VASP 6.6.1", "in_general": "The crystal is relaxed with density functional theory in VASP, a plane-wave PAW code, using SCAN, a meta-GGA functional, with spin. DFT starts from a learned potential's guess (PET-MAD or PET-OMat) where that lies near the starting structure, and from the starting structure too where the guess goes far. A few collinear magnetic orders are tried wherever a moment survives, and the relaxation keeps the starting symmetry unless such an order lowers it. All this is at 0 K, for perfectly ordered crystals, without zero-point energy, spin–orbit coupling, a Hubbard U or long-range dispersion forces. VASP gives the energies, forces and stresses, and our own optimiser moves the atoms and the cell, with the stress corrected for the finite cutoff.", "caveats": ["Spin–orbit coupling, which is left out, may narrow this gap. In our tests on 266 insulators with bismuth, pooled over methods from PBE and r²SCAN to hybrids and G₀W₀, it took 0.45 eV off the gap in the median, and up to 1.7."]}, "values": {"volume_Å3_per_atom": 14.93, "density_g_per_cm3": 6.2, "formation_energy_eV_per_atom": -1.567, "band_gap_eV": 3.43, "least_direct_gap_eV": 3.43, "magnetic_order": "none"}, "structure": {"cell": {"a": 6.969, "c": 9.936}, "sites": [["Bi", "4f", "1/3", "2/3", 0.0276], ["Ge", "6h", 0.2925, 0.0739, 0.25], ["O", "6h", 0.0659, 0.7974, 0.25], ["O", "12i", 0.0758, 0.6475, 0.6029]], "relaxed_in": "SCAN", "starting_structure": "a measured one from the Crystallography Open Database", "before_relaxation": {"space_group": "P6_3/m", "cell": {"a": 7.006, "c": 9.786}, "sites": [["Bi", "4f", "1/3", "2/3", 0.0264], ["Ge", "6h", 0.2917, 0.0778, 0.25], ["O", "6h", 0.07, 0.803, 0.25], ["O", "12i", 0.082, 0.651, 0.605]]}}, "measured": ["Measured at an unlisted temperature: a = 7.006 Å and c = 9.786 Å (Zeitschrift für Kristallographie, 1979; COD 9008278). The relaxed volume is 0.5% larger. In the measured cell, the relaxed fractional coordinates put every atom within 0.05 Å of its measured place."], "notes_on_the_results": {"notes": ["Relaxed Bi₂Ge₃O₉: space group P6_3/m, 28 atoms in the primitive cell, 14.93 Å³ per atom, 6.20 g/cm³", "Neighbours: Bi has 6 O (3 at 2.16 and 3 at 2.69 Å) [BiO₃ trigonal pyramid]. Ge has 4 O (2 at 1.74, 1 at 1.76 and 1 at 1.78 Å) [GeO₄ tetrahedron, angles 101 to 115°]. O1 has 2 Ge at 1.76 and 1.78 Å (128° apart). O2 has 1 Ge at 1.74 Å and 2 Bi at 2.16 and 2.69 Å. The shortest Ge–Ge distance is 3.18 Å and Bi–Ge 3.60 Å.", "The strongest bonds, judged by their lengths, form layers, but the longer bonds between those, of which the shortest is Bi–O at 2.69 Å, add up to enough for the network to count as three-dimensional. They wouldn't if all were about 0.1 Å longer, so calling it three-dimensional says little about how firmly the layers hold.", "Formation energy: −1.567 eV per atom, from rhombohedral Bi (space group R-3m), Ge (space group Fd-3m) and O₂ molecules.", "Magnetism: no moments survive from a start with parallel spins.", "Band gap (SCAN): 3.43 eV, direct, at Γ. Spin–orbit coupling, which is left out, may narrow this gap. In our tests on 266 insulators with bismuth, pooled over methods from PBE and r²SCAN to hybrids and G₀W₀, it took 0.45 eV off the gap in the median, and up to 1.7."]}, "run_times": {"this_calculation": ["VASP, SCAN single point (28 atoms, 18 k-points, spin-polarised, light settings): 7.0 min on 16 vCPUs (AMD EPYC).", "The learned potential PET-OMat, finite-difference Hessian to precondition DFT's relaxation, 2 runs (28 atoms): 8 to 10 s each on 4 vCPUs.", "VASP, SCAN relaxation, 2 runs (28 atoms): 14 min (18 k-points, 4 steps) and 19 min (75 k-points, 3 steps) on 16 vCPUs.", "VASP, SCAN single point with band energies (28 atoms, 48 k-points, bands at 41 k-points): 22 min on 16 vCPUs (AMD EPYC).", "Together these used 17 vCPU-hours."]}}